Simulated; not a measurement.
{"formula": "RbAsS3", "space_group": "P2_1", "property": "spin–orbit splittings at the band edges", "method": {"name": "r²SCAN with spin–orbit coupling", "program": "dft", "known_error": "In our tests on 11 semiconductors with no atom heavier than tellurium, r²SCAN's split-off energies were typically 5% under the measured ones (in Carrier and Wei, arXiv:cond-mat/0403409), while its gaps are usually too narrow, and its spin splittings have had only one test against measurement (Sakano et al., arXiv:1205.3005)."}, "notes": ["The bands, and so the gap, were made self-consistent with spin–orbit coupling, with no atom moved.", "Coordinates of k are in the reciprocal axes of the conventional cell.", "The remaining notes are on the crystal's structure and ground state.", "The gap in r²SCAN+rVV10 is typically 20 to 30% too narrow, by our tests."], "caution": "The crystal's structure or ground state is in some doubt; see the notes after the results.", "values": {"r²SCAN_gap_without_the_coupling_eV": 2.13, "r²SCAN_gap_with_the_coupling_eV": 2.1, "valence_top_at": "near k = (0.38, 0, 0.33)", "conduction_bottom_at": "near k = (0.33, 0, −0.52)", "valence_spin_splitting_meV": 36, "conduction_spin_splitting_meV": 32}, "structure": {"cell": {"a": 4.65, "b": 7.458, "c": 8.001, "beta": 99.18}, "sites": [["Rb", "2a", 0.06, 0, 0.1898], ["As", "2a", 0.2794, 0.0367, 0.7567], ["S", "2a", 0.0965, 0.3916, 0.4225], ["S", "2a", 0.4055, 0.5874, 0.445], ["S", "2a", 0.4841, 0.8241, 0.9103]], "relaxed_in": "r²SCAN+rVV10", "starting_structure": "a guess, made by putting other elements into another crystal's structure, and relaxing or resizing it with learned potentials"}, "ground_state": {"method": "r²SCAN+rVV10", "program": "dft", "energy_above_hull_meV_per_atom": 0, "magnetic_order": "none"}, "notes_on_the_results": {"notes": ["Without the coupling, neither edge is a threefold level that lies clear of the other bands, so no split-off energy is given.", "Spins at the valence edge: the band's two branches lie 36 meV apart, with their spins roughly along [1 0 0]. The edge is a valley away from the k-points at which time reversal makes them meet, so it has no linear coefficient. Of such points the band comes nearest to the edge at the zone-boundary point k = (0.5, 0, 0), 30 meV lower, near which its branches part by 2αk, with α of 0.09 eV Å roughly along [1 0 −1] and next to nothing across it.", "Spins at the conduction edge: the band's two branches lie 32 meV apart, with their spins roughly along [3 0 1]. The edge is a valley away from the k-points at which time reversal makes them meet, so it has no linear coefficient. Of such points the band comes nearest to the edge at the zone-boundary point k = (0.5, 0, 0), 49 meV higher, near which its branches part by 2αk, with α of 0.26 eV Å roughly along [3 0 1], 0.07 along [0 1 0], and next to nothing at right angles to both.", "The remaining notes are on the crystal's structure and ground state.", "Learned potentials relaxed some other structures of this formula and put them higher, and DFT didn't calculate them, so one may still be lower."]}, "run_times": {"this_property": ["r²SCAN single point, 2 runs (10 atoms): 8 s (45 k-points) and 20 s (144 k-points) on 4 vCPUs (AMD EPYC).", "r²SCAN single point with band energies (10 atoms, 45 k-points, bands at 100 k-points): 8 s on 16 vCPUs (AMD EPYC).", "r²SCAN single point with band energies (10 atoms, 45 k-points, bands at 18 k-points): 13 s on 4 vCPUs (Intel Xeon).", "r²SCAN+SOC single point with band energies (10 atoms, 45 k-points, with a search for the band edges over many further k-points): 27 s on 16 vCPUs (AMD EPYC).", "Together these used 12 vCPU-minutes."]}}